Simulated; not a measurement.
{"formula": "Ba4Mn3O7(BO3)", "space_group": "Amm2", "property": "magnetic ground state among collinear orders", "method": {"name": "r²SCAN+U (U = 1.7 eV on Mn)", "program": "dft", "known_error": "On oxides and halides with a U in our tests, it told rightly whether a magnet has a net moment or is an antiferromagnet in 158 of 184, missed measured ordered moments by 0.3 μB on average, and gave an order to 10 of 11 that really have none. Its competing phases and elements may have used any of our builds. Put on one zero, their energies agreed within 0.13 meV per atom in nine of ten, but about one magnetic run in fifty ended in another state."}, "notes": ["The moments are spins alone, and a site's is that within a sphere whose radius is about 0.4 of its atom's shortest bond.", "A label such as Mn1 counts that element's sites, in the structure's order.", "In our tests on oxides, the gap in r²SCAN with a U missed measured ones by 0.5 eV on average, and was about as often too wide as too narrow."], "caution": "Some of these results are doubtful; see the notes after them.", "structure": {"cell": {"a": 3.853, "b": 16.743, "c": 7.832}, "sites": [["Ba", "4d", 0, 0.1256, -0.001], ["Ba", "4d", 0, 0.1287, 0.5], ["Mn", "2b", 0.5, 0, 0.7552], ["Mn", "4e", 0.5, 0.2412, 0.7494], ["B", "2b", 0.5, 0, 0.2031], ["O", "2a", 0, 0, 0.7255], ["O", "2b", 0.5, 0, 0.025], ["O", "4d", 0, 0.2474, 0.249], ["O", "4e", 0.5, 0.0729, 0.2837], ["O", "4e", 0.5, 0.1158, 0.7454], ["O", "4e", 0.5, 0.2476, 0.9998]], "relaxed_in": "r²SCAN+U (U = 1.7 eV on Mn)", "starting_structure": "a guess, made by putting other elements into another crystal's structure, and relaxing or resizing it with learned potentials"}, "values": {"magnetic_order": "antiferromagnetic", "kind_of_order_is_decided_in_this_method": true, "net_moment_μB_per_formula_unit": 0.0, "site_moments_μB": {"Mn1": [3.35, -3.35], "Mn2": [3.24, -3.24], "O2": [0.04, -0.04], "O5": [0.07, -0.07]}, "list_of_orders": [{"order": "spins opposed in all of the Mn1–Mn1 pairs at 3.87 Å, all of the Mn2–Mn2 pairs at 3.87 Å, none at 3.97 Å and none of the Mn1–Mn2 pairs at 3.99 Å", "energy_meV_per_magnetic_atom": -1.9}, {"order": "parallel spins", "energy_meV_per_magnetic_atom": 0}, {"order": "the ground state's order (spins opposed in all of the Mn1–Mn1 pairs at 3.87 Å, all of the Mn2–Mn2 pairs at 3.87 Å, all at 3.97 Å and none of the Mn1–Mn2 pairs at 3.99 Å)", "energy_meV_per_magnetic_atom": 1.7}, {"order": "spins opposed in all of the Mn1–Mn1 pairs at 3.87 Å, all of the Mn2–Mn2 pairs at 3.87 Å, all at 3.97 Å and all of the Mn1–Mn2 pairs at 3.99 Å", "energy_meV_per_magnetic_atom": 43}]}, "ground_state": {"method": "r²SCAN+U", "program": "dft", "energy_above_hull_meV_per_atom": 9}, "notes_on_the_results": {"notes": ["By their coarse meshes of k-points, the list's energies can be several meV off.", "Spins are opposed in all of the Mn1–Mn1 pairs at 3.85 Å and in all of the Mn2–Mn2 pairs at 3.85 Å. The spins form alternating (102) layers, 2.7 Å apart. The pairs that O bridges at over 140° are Mn–O–Mn at 3.85 Å (166 to 169°) and 3.93 Å (178°), all opposed; and Mn–O–Mn at 4.04 Å (177°), all parallel.", "This is the lowest state found from ten collinear starts. The list's distances and energies, per Mn, are from rougher runs with fewer k-points, on the structure relaxed from parallel spins. With the two compared states relaxed and with the full k-points, this state lies 10.4 meV per Mn below parallel spins. The order that is lowest in the list ends 3.2 meV per Mn above this one. The list leaves out further states, from +9.8 up. In the list, the state at 0 is a metal.", "The electrons with a U may settle in several states, and this is the lowest that a search found in this cell."]}}